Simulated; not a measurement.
{"formula": "AgTe", "space_group": "C2/m", "property": "optical response and colour of a metal", "method": {"name": "r²SCAN+rVV10", "program": "dft", "known_error": "In our tests on 21 metals, its reflectance near 633 nm missed the measured one by 4 percentage points in the median, but by 19 to 28 in copper, TiN and AuAl₂, and in an earlier test by 38 in VN."}, "notes": ["The spectrum is that of independent particles, without local fields or spin–orbit coupling. The free electrons' damping isn't calculated, but taken as 0.1 eV. The transitions between bands are smeared by 0.1 eV, and their lifetimes, which would smooth peaks and dips, are left out.", "r²SCAN+rVV10 puts the filled d bands of Ag too high, so any transitions from them begin too low, in a true metal by some tenths of an eV. Local fields would change ε most for light polarised perpendicular to its layers.", "The lowest plasmon is taken as the first energy at which ε₁ rises through zero with an ε₂ under 2, or under 5 if that zero is sharp. The strongest peak of energy loss can lie far higher. Over 8 eV ε₁ often grazes zero, so the plasmon can be many eV wide, and another zero could have counted. Its energy hasn't been tested against measurement."], "values": {"unscreened_plasma_energy_of_free_electrons_eV": 5.37, "least_unscreened_plasma_energy_over_polarisations_eV": 1.86, "polarisation_of_plasmon_and_onset": "in the direction in which the crystal conducts best", "lowest_plasmon_eV": 11.46, "interband_onset_eV": null, "reflectance_percent": {"450 nm": 31, "550 nm": 47, "633 nm": 48, "650 nm": 48}, "permittivity_at_633_nm": {"ε1": 0.72, "ε2": 3.8}, "dip_in_reflectance": {"wavelength_nm": 440, "reflectance_percent": 30}, "interband_ε2": {"0.5 eV": 22, "0.75 eV": 9.3, "1 eV": 5.1, "1.25 eV": 3.9, "1.5 eV": 2.9, "2 eV": 3.4, "3 eV": 6.7, "5 eV": 8.8}, "colour_CIELAB": {"L*": 74, "a*": -5, "b*": 14, "C*": 15}, "sunlight_absorbed_by_an_opaque_piece_percent": 51, "daylight_through_a_10_nm_film_percent": 52, "width_of_hyperbolic_range_eV": 1.84, "absorption_of_a_small_sphere_in_water_um2_per_um3": {"400 to 700 nm": 18, "700 to 1350 nm": 6.4}, "mean_interband_ε2_from_800_to_2500_nm": 7.3}, "structure": {"cell": {"a": 8.87, "b": 3.121, "c": 8.619, "beta": 121.52}, "sites": [["Ag", "4i", 0.1896, 0, 0.0999], ["Te", "4i", 0.02, 0, 0.2974]], "relaxed_in": "r²SCAN+rVV10", "starting_structure": "a calculated one from the Alexandria database"}, "ground_state": {"method": "r²SCAN+rVV10", "program": "dft", "energy_above_hull_meV_per_atom": 30, "magnetic_order": "none"}, "notes_on_the_results": {"notes": ["A reflectance is a flat surface's at normal incidence, and the colour is that of its mirror reflection in daylight. They and ε are means over polarisations. The film is free-standing, and the sunlight is AM1.5G. The sphere is far smaller than the wavelength, and a value for a range is a mean over photon energy. The dip is the lowest clear local minimum from 390 to 750 nm, and its place is only rough.", "The crystal is so anisotropic that the film is calculated from the whole tensor of ε, and not from its mean. The film's value is the daylight that passes through flat grains which are much wider than the wavelength, averaged over all their orientations, for unpolarised light that falls face on. A single crystal 10 nm thick would pass 34 to 67%, depending on its orientation. A film whose grains are far smaller than its thickness would pass 51%, by Bruggeman's effective medium. We haven't tested either model of the grains against a measured film, and grains of a size between them can give a value outside both.", "The free electrons' plasma energy is 5.37 eV (8.5 along b, 3.4 along c and 1.9 perpendicular to the bc plane). The plasmon is given for light polarised in the direction in which the crystal conducts best. That polarisation's ε₁ first rises through zero at 2.79 eV, but with an ε₂ of 2.9 that is too damped to count as a plasmon. With such a loss a zero counts only if its width is under a fifth of its energy, and this one's width is 0.56 eV. The lowest zero that is sharp, or has little loss, is the plasmon at 11.46 eV.", "Up to 8 eV, the mean ε₂ of the transitions between bands has a local peak of 13 at 3.9 eV. For light polarised in the direction in which the crystal conducts best, the ε₂ of the transitions between bands is already over 1 at 0.3 eV, the lowest energy that is looked at, so no onset is given. A clear window, in which it stays under 1 just above the plasmon, is looked for only where the plasmon lies under 5 eV.", "At 633 nm, by axis, ε is −14 + 2.8i along b, 5.0 + 3.1i at 28° from c and 11 + 5.5i at 59° from a. Depending on the polarisation, the reflectance runs from 20 to 91%, a contrast of 71 points.", "Between 0.5 and 5 eV, a small sphere of it in water absorbs with its most prominent peak at 2.57 eV, where its cross-section for each volume is 65 μm² per μm³ and ε is −3.6 + 1.5i for the polarisation that absorbs most. The sphere's plasmon needs ε₁ near −3.5 and a small ε₂.", "From 0.83 eV to 2.67 eV the crystal is hyperbolic: ε₁ is negative for one polarisation and positive for another, and in both larger in size than ε₂. The loss matters least at 1.40 eV, where ε is −34 + 6.0i along b and 8.5 + 1.5i at 50° from a. Its lower end is set by the positive ε₁, and just beyond it ε is 3.5 + 3.7i nearly perpendicular to the bc plane. Its upper end is set by the negative ε₁, and just beyond it ε is −1.6 + 1.8i along b.", "The remaining notes are on the crystal's structure and ground state.", "Another structure of this formula, a measured one (COD 9003495) in space group Pnma, lies 22 meV per atom below the crystal."]}, "run_times": {"this_property": ["r²SCAN+rVV10 single point with independent-particle optics (4 atoms, 675 k-points, 65 bands, k·p interpolation between the k-points): 83 s on 4 vCPUs (Intel Xeon)."]}}